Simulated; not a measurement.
{"reaction": "[SnF₃(H₂O)₃]⁺ + F⁻ ⇌ [SnF₄(H₂O)₂] + H₂O", "what": "Binding of F⁻, to give Sn(IV) with 4 × fluoride, at a net charge of 0", "ligand": {"name": "fluoride", "as_a_neutral_molecule": "HF", "SMILES_without_its_movable_protons,_and_with_its_donors_numbered": "[F-:1]"}, "about": "An equilibrium in water at 25 °C and infinite dilution, of the sort that decides what wet etches, cleans and polishes dissolve and keep in solution. A complex here has one central atom, and is given in its lowest form found, with whatever number of bound waters that has. Ions and ligands are crossed to fill series, so many of these species would really precipitate, polymerise or react further, or form too slowly to be seen, and none of that is considered.", "series": ["Binding of F⁻, to give M(IV) with 4 × fluoride, at a net charge of 0", "Binding of L, with a charge of −1, to give Sn(IV) with 4 × L, at a net charge of 0", "Binding of F⁻, to give Sn(IV) with n × fluoride, at a net charge of +4 − n"], "method": {"solvent": "There are two models of the water, both inside a continuum. The fuller one gives each solute 12 explicit outer waters, beyond any that are bound to its centre. The other has no outer waters. The continuum has no hydrogen bonds, and hydrates small or highly charged ions too weakly, so without outer waters a reaction that neutralises charge is often too favourable by many powers of ten.", "structures": "The learned potential OrbMol-v2, with a cheap continuum and corrections from DFT, searched the number of bound waters, the donors, the protons' places, the shape and the conformation. The lowest forms were then relaxed in B3LYP-D4 by PySCF, in C-PCM water with SMD's radii, with def2-SVP on H to F, def2-TZVP on heavier atoms (less the main groups' f functions), and diffuse functions on N, chalcogens and halogens. They were ranked by their free energy in ωB97M-V, the main method, less 8 kJ/mol for each bound water, which is our estimate of its gain from outer waters. The lowest was given outer waters, as were any close second and any likely form with one or two more bound waters, which may last only among outer ones. The lowest of those was then taken, by that method and the potential's vibrations, or by DFT's own where those were in doubt. It's used in every method. The model with no outer waters uses the form from which that cluster was begun, which needn't be its own lowest. Except under its clusters, a species is described below as it is with no outer waters.", "outer_waters": "The learned potential searched about 250 arrangements of the outer waters on that form, and B3LYP-D4 relaxed the whole of the likeliest cluster in which the solute keeps its protons and ligands. Its vibrations are from one-sided differences of DFT's forces, less the potential's estimate of their anharmonic error. A solute X has the chemical potential of X(H₂O)₁₂, less that of (H₂O)₁₂ at a twelfth of the liquid's concentration. One minimum so stands for the liquid's many arrangements. Bound waters may come off as it relaxes, which leaves more than 12 outer ones, and those further ones are subtracted at water's own chemical potential. The solute's conformation isn't searched again among the waters, so it may keep an inner hydrogen bond that they would really open. A free ligand, or an ion with only water's ligands, usually has the mean of two or three independent searches. Any CCSD(T) value with outer waters is ωB97M-V's, plus what CCSD(T) changes in the reaction without them, in which each proton is for this counted as H₃O⁺ less H₂O. There is none if a species has another form among the waters.", "free_energies": "All methods share the terms for nuclear motion: a rigid rotor with B3LYP-D4's unscaled harmonic vibrations, from differences of its forces, with Grimme's free-rotor entropy for modes under about 100 cm⁻¹. Small imaginary wavenumbers, which waters' nearly free turns often give, count as real. The terms include the spin's multiplicity and the symmetry number, which for a complex and its clusters is that of its donors on the nearest ideal polyhedron, halved if it's chiral and its ligand isn't. A linear complex has the whole molecule's, if that is larger. Other forms, conformers and orbital degeneracy aren't counted. Solutes are at 1 mol/L, and water is the pure liquid.", "energies": "Final energies are single points by PySCF, in the def2-TZVPD basis with density fitting, in SMD's continuum of water at 25 °C, with SMD18's radii for Br and I and at least 2 Å for each metal. Elements past Kr have def2's scalar-relativistic core potentials, and there is no other relativity, no spin–orbit coupling and no counterpoise correction. The second continuum is C-PCM, with 1.2 times the van der Waals radii (1.32 Å for H, and at least 2.4 Å for metals) and no surface tensions. The values in a vacuum are on the same structures. There most ions with two or more negative charges don't bind their last electrons, which only the basis holds in. CCSD(T) is a composite estimate of its basis limit in a vacuum, with ωB97M-V's solvation energy added: Hartree–Fock in quadruple zeta, MP2's correlation extrapolated from triple and quadruple zeta (both by PySCF), and Psi4's DLPNO-CCSD(T) less its local MP2 in triple zeta, with its normal cut-offs, but for a tight one on pairs and looser ones on triples. The bases are jun-cc-pV(n+d)Z for H, B to F and Al to Cl, cc-pwCVnZ for the d block, and aug-cc-pwCVnZ less its highest diffuse shell for the heavier p block, with core potentials from Cu on. The d block's outer cores and the heavier p block's d shells are correlated, and other cores are frozen. On 14 small reactions of ours, the local approximation was 0.014 eV (0.6% of their mean size) from canonical CCSD(T) on average, and at most 0.04 eV (3%), and bound every complex a little too weakly.", "water": "With outer waters, a water molecule's chemical potential is the step from (H₂O)₁₂ to (H₂O)₁₃, by the means of about 16 searches of each. Without them, it's that of one molecule in the continuum, at 55.34 mol/L.", "properties": "Charges, spins and Wiberg's bond orders are of ωB97M-V's orbitals in SMD, in intrinsic atomic orbitals that are built on the free atoms' Hartree–Fock orbitals. The frontier levels are that calculation's too, where the lowest empty one is often a diffuse state, and the dipole is about the centre of mass.", "tests": "Of 464 species that were searched again with twice the starts, 13 came out over 14 kJ/mol lower with outer waters, which is 2.5 powers of ten in a constant, and 13 as much higher. The largest fall was 25 kJ/mol. Of 925 searches of outer waters on ions that had several, 1 ended over 25 kJ/mol above their middle one, or the lower of two. Such a stray is left out, but wouldn't be noticed in a complex with a ligand, which nearly always has only one. In 189 reactions with no outer waters, ωB97M-V/def2-QZVPPD was 2.9 kJ/mol from the main method on average (4.2% of their free energies' mean size). In 189 reactions with no outer waters, ωB97M-V by Psi4 was 0.9 kJ/mol from the main method on average (1.3% of their free energies' mean size).", "runs": "The runs below include those on rival forms, whose warnings needn't apply to the forms that are used."}, "results": [{"model": "with 12 outer waters", "equation": "[SnF₃(H₂O)₃]⁺ + F⁻ ⇌ [SnF₄(H₂O)₂] + H₂O", "known_error": "Against 553 binding constants that were measured, or follow from measured constants, ωB97M-V's values with 12 outer waters were 2.5 powers of ten off on average (50% of their mean size), with a mean error of +1.8. The other methods' average misses were: PBE0-D3(BJ) 3.3, r²SCAN-D4 2.9, CCSD(T) 2.5 (on 131). Between like-charged cases that differ only in the ion or the ligand, the 2741 changes were off by 67% of their measured mean size, and 92% of the 1754 of a power of ten or more had the right sign. Within one oxidation state, the 2708 changes were off by 67% of their measured mean size, and 92% of the 1736 of a power of ten or more had the right sign. The check of ωB97M-V, whose marks were 2 powers of ten, 50% and 85%, was missed. For the 270 with a ligand that we class, like this one, as binding by one donor, the mean error was +0.3, with a standard deviation of 1.9. For the 47 with this case's charges, the mean error was +0.0, with a standard deviation of 2.1. For the 4 with this ion, the mean error was −1.0. For the 44 with this ligand, the mean error was +0.1, with a standard deviation of 1.5.", "scatter": "Independent searches of one solute's outer waters scatter by about 6 kJ/mol, which here is a standard deviation of about 1.5 in the value.", "log₁₀ K of binding": {"ωB97M-V": 5.1, "PBE0-D3(BJ)": 5.0, "r²SCAN-D4": 4.6, "CCSD(T)": 6.8}, "agreement": "The 4 methods agree in sign, and span 2.2, or 43% of ωB97M-V's value. They share the structures and the model of the water, whose errors aren't in that spread."}, {"model": "with no outer waters", "equation": "[SnF₃(H₂O)₃]⁺ + F⁻ ⇌ [SnF₄(H₂O)₂] + H₂O", "known_error": "Against 553 binding constants that were measured, or follow from measured constants, ωB97M-V's values with no outer waters were 9.3 powers of ten off on average (185% of their mean size), with a mean error of +9.3. The other methods' average misses were: PBE0-D3(BJ) 10.0, r²SCAN-D4 10.1, LC-ωPBE-D3(BJ) 10.4, CCSD(T) 9.1 (on 188). Between like-charged cases that differ only in the ion or the ligand, the 2741 changes were off by 121% of their measured mean size, and 93% of the 1754 of a power of ten or more had the right sign. Within one oxidation state, the 2708 changes were off by 120% of their measured mean size, and 93% of the 1736 of a power of ten or more had the right sign. The check of ωB97M-V, whose marks were 2 powers of ten, 50% and 85%, was missed. For the 270 with a ligand that we class, like this one, as binding by one donor, the mean error was +6.9, with a standard deviation of 5.1. For the 47 with this case's charges, the mean error was +7.4, with a standard deviation of 4.2. For the 4 with this ion, the mean error was +12.3. For the 44 with this ligand, the mean error was +14.4, with a standard deviation of 3.7.", "log₁₀ K of binding": {"ωB97M-V": 24.4, "PBE0-D3(BJ)": 24.5, "r²SCAN-D4": 25.5, "LC-ωPBE-D3(BJ)": 23.8, "CCSD(T)": 26.2}, "agreement": "The 5 methods agree in sign, and span 2.4, or 10% of ωB97M-V's value. They share the structures and the model of the water, whose errors aren't in that spread.", "in_another_continuum": {"ωB97M-V in C-PCM": 28.2}}], "free_energy's_parts_kJ_per_mol": {"ωB97M-V energy in a vacuum": -683.4, "ωB97M-V SMD solvation": 548.7, "B3LYP-D4 nuclear motion, with spin and symmetry": -4.8, "total with no outer waters": -139.5, "ωB97M-V change to the model with outer waters": 110.5, "total with 12 outer waters": -29.0}, "species": [{"species": "[SnF₃(H₂O)₃]⁺", "spin": "singlet", "coordination_number": 6, "shape": "octahedral", "opposite_each_other": ["F and F", "F and H₂O", "H₂O and H₂O"], "bonds_to_the_centre": [{"donor": "F", "B3LYP-D4_lengths_Å": [1.956, 1.957, 1.958], "ωB97M-V_bond_orders": [0.53, 0.53, 0.54]}, {"donor": "H₂O", "B3LYP-D4_lengths_Å": [2.148, 2.148, 2.156], "ωB97M-V_bond_orders": [0.37, 0.38, 0.36]}], "ωB97M-V_charges_e": {"Sn": 2.18, "F, on average": -0.64, "H₂O, on average": 0.25}, "most_positive_proton": {"on": "O", "ωB97M-V_charge_e": 0.465, "B3LYP-D4_bond_length_Å": 0.977}, "ωB97M-V_levels_eV": {"highest filled": -13.365, "lowest empty": -0.303}, "ωB97M-V_dipole_D": 11.46, "ωB97M-V_SMD_solvation_energy_kJ_per_mol": -412.6, "CCSD_T1_diagnostic": 0.0138, "B3LYP-D4_zero_point_energy_kJ_per_mol": 212.7, "symmetry_number": 2, "searched": {"relaxations by the learned potential": 352, "constitutions ranked by DFT": 12, "forms that DFT began to relax": 9}, "other_forms": [{"form": "[SnF₃(H₂O)₄]⁺", "spin": "singlet", "shape": "pentagonal bipyramidal", "donors": {"F": 3, "H₂O": 4}, "free_energy_above_it_with_no_outer_waters_kJ_per_mol": {"ωB97M-V": 22.5, "PBE0-D3(BJ)": 28.4, "r²SCAN-D4": 19.1, "LC-ωPBE-D3(BJ)": 31.6}}], "its_clusters_with_outer_waters": [{"hydrogen_bonds_given_to_the_outer_waters": 6, "hydrogen_bonds_taken_from_them": 3, "ωB97M-V_charge_on_them_e": 0.61, "B3LYP-D4_bonds_to_the_centre_Å": {"F": [1.976, 1.995, 2.01], "H₂O": [2.091, 2.101, 2.11]}, "ωB97M-V_chemical_potential_less_that_with_no_outer_waters_kJ_per_mol": -70.5}]}, {"species": "F⁻", "spin": "singlet", "ωB97M-V_most_negative_donor's_charge_e": -1.0, "ωB97M-V_levels_eV": {"highest filled": -10.196, "lowest empty": 3.901}, "ωB97M-V_dipole_D": 0.0, "ωB97M-V_SMD_solvation_energy_kJ_per_mol": -358.7, "CCSD_T1_diagnostic": 0.0207, "B3LYP-D4_zero_point_energy_kJ_per_mol": 0.0, "symmetry_number": 1, "its_clusters_with_outer_waters": [{"hydrogen_bonds_given_to_the_outer_waters": 0, "hydrogen_bonds_taken_from_them": 5, "ωB97M-V_charge_on_them_e": -0.36, "ωB97M-V_chemical_potential_less_that_with_no_outer_waters_kJ_per_mol": -73.5}, {"hydrogen_bonds_given_to_the_outer_waters": 0, "hydrogen_bonds_taken_from_them": 4, "ωB97M-V_charge_on_them_e": -0.35, "ωB97M-V_chemical_potential_less_that_with_no_outer_waters_kJ_per_mol": -68.4}, {"hydrogen_bonds_given_to_the_outer_waters": 0, "hydrogen_bonds_taken_from_them": 4, "ωB97M-V_charge_on_them_e": -0.33, "ωB97M-V_chemical_potential_less_that_with_no_outer_waters_kJ_per_mol": -70.5}]}, {"species": "[SnF₄(H₂O)₂]", "spin": "singlet", "coordination_number": 6, "shape": "octahedral", "opposite_each_other": ["F and F", "F and H₂O", "F and H₂O"], "bonds_to_the_centre": [{"donor": "F", "B3LYP-D4_lengths_Å": [1.97, 1.97, 1.971, 1.971], "ωB97M-V_bond_orders": [0.51, 0.52, 0.52, 0.51]}, {"donor": "H₂O", "B3LYP-D4_lengths_Å": [2.183, 2.185], "ωB97M-V_bond_orders": [0.34, 0.34]}], "ωB97M-V_charges_e": {"Sn": 2.17, "F, on average": -0.65, "H₂O, on average": 0.22}, "most_positive_proton": {"on": "O", "ωB97M-V_charge_e": 0.458, "B3LYP-D4_bond_length_Å": 0.975}, "ωB97M-V_levels_eV": {"highest filled": -12.938, "lowest empty": -0.038}, "ωB97M-V_dipole_D": 15.33, "ωB97M-V_SMD_solvation_energy_kJ_per_mol": -191.8, "CCSD_T1_diagnostic": 0.0143, "B3LYP-D4_zero_point_energy_kJ_per_mol": 150.4, "symmetry_number": 2, "searched": {"relaxations by the learned potential": 352, "constitutions ranked by DFT": 12, "forms that DFT began to relax": 9}, "B3LYP-D4_harmonic_wavenumbers_cm⁻¹": "58 82 113 120 137 153 177 183 189 192 199 348 372 493 503 533 545 559 574 739 763 1584 1598 3697 3702 3769 3770", "B3LYP-D4_atoms_Å": "Sn 0.000 0.000 0.000; F -0.844 1.151 1.358; F 0.665 -0.878 -1.633; F 1.734 -0.064 0.933; F -0.698 -1.669 0.781; O -1.874 0.211 -1.099; O 0.670 1.851 -0.949; H 0.414 1.984 -1.881; H -2.392 1.023 -0.943; H -1.828 0.088 -2.066; H 0.446 2.677 -0.479", "its_clusters_with_outer_waters": [{"hydrogen_bonds_given_to_the_outer_waters": 4, "hydrogen_bonds_taken_from_them": 5, "ωB97M-V_charge_on_them_e": 0.29, "B3LYP-D4_bonds_to_the_centre_Å": {"F": [1.994, 1.995, 1.996, 1.997], "H₂O": [2.108, 2.11]}, "ωB97M-V_chemical_potential_less_that_with_no_outer_waters_kJ_per_mol": -39.8}], "the_first_cluster's_B3LYP-D4_atoms_Å": "Sn 0.000 0.000 0.000; F -0.143 0.257 1.973; F 0.153 -0.205 -1.979; F 1.987 -0.090 0.173; F -0.155 -1.979 0.190; O -2.100 0.160 -0.127; O 0.138 2.087 -0.266; H -0.383 2.422 -1.079; H -2.497 0.843 0.515; H -2.476 0.404 -1.063; H -0.209 2.620 0.531; O -1.217 2.869 -2.330; H -1.651 3.725 -2.190; H -1.950 2.211 -2.420; O -1.553 -1.261 3.770; H -1.669 -2.062 3.204; H -0.998 -0.678 3.213; O -5.697 0.708 -2.324; H -6.068 1.519 -1.944; H -5.945 -0.014 -1.690; O -3.146 1.834 1.570; H -3.922 2.288 1.206; H -3.492 1.218 2.273; O -3.013 0.802 -2.412; H -2.686 0.108 -3.036; H -4.008 0.779 -2.417; O -0.859 3.349 1.764; H -1.054 4.282 1.582; H -1.737 2.898 1.802; O -1.674 -1.134 -3.768; H -0.915 -0.887 -3.198; H -1.384 -0.941 -4.673; O -3.923 -0.100 3.260; H -3.075 -0.520 3.576; H -4.495 -0.001 4.036; O -4.068 -1.664 0.952; H -3.396 -1.148 0.463; H -4.180 -1.153 1.787; O 3.017 2.056 1.607; H 2.266 2.667 1.638; H 2.681 1.294 1.094; O -6.269 -1.369 -0.655; H -7.046 -1.227 -0.093; H -5.512 -1.489 -0.027; O -1.923 -3.273 1.877; H -1.249 -2.909 1.267; H -2.759 -2.870 1.555"}], "run_times": ["a search by a learned potential (OrbMol-v2, with a cheap continuum), with single points by B3LYP-D4 in C-PCM water in PySCF, 3 runs (3 to 16 atoms): 18 to 139 s each on 8 vCPUs (AMD EPYC, Intel Xeon).", "relaxation of the likeliest forms by B3LYP-D4 in C-PCM water, in PySCF, 4 runs (11 to 16 atoms): 69 to 420 s each on 8 vCPUs (AMD EPYC, Intel Xeon).", "a search by a learned potential (OrbMol-v2, with a cheap continuum), with single points and forces by B3LYP-D4 in C-PCM water in PySCF, 2 runs (14 to 16 atoms): 124 to 141 s each on 8 vCPUs (Intel Xeon).", "relaxation of the likeliest forms by B3LYP-D4 in C-PCM water, in PySCF (3 atoms): 17 s on 4 vCPUs (AMD EPYC).", "vibrations by B3LYP-D4 in C-PCM water, in PySCF, 3 runs (3 to 11 atoms): 5 to 243 s each on 4 vCPUs (AMD EPYC).", "def2-TZVPD single points in PySCF, in four functionals in SMD water, and in ωB97M-V also in C-PCM and a vacuum, 12 runs (1 to 16 atoms): 8 to 297 s each on 4 vCPUs (AMD EPYC, Intel Xeon).", "vibrations by B3LYP-D4 in C-PCM water, in PySCF, 3 runs (13 to 16 atoms): 86 to 267 s each on 16 vCPUs (AMD EPYC, Intel Xeon).", "a search of outer waters by a learned potential (OrbMol-v2, with a cheap continuum), 5 runs (37 to 49 atoms): 409 to 597 s each on 32 vCPUs (AMD EPYC, Intel Xeon).", "relaxation with outer waters by B3LYP-D4 in C-PCM water, in PySCF, 5 runs (37 to 49 atoms): 219 to 728 s each on 16 vCPUs (AMD EPYC, Intel Xeon).", "vibrations with outer waters by B3LYP-D4 in C-PCM water, in PySCF, 7 runs (37 to 49 atoms): 590 to 1,507 s each on 32 vCPUs (AMD EPYC, Intel Xeon).", "def2-TZVPD single points in PySCF, in three functionals in SMD water, 2 runs (47 to 49 atoms): 785 to 1,068 s each on 16 vCPUs (AMD EPYC).", "single point by B3LYP-D4 in C-PCM water, in PySCF (1 atoms): 10 s on 4 vCPUs (AMD EPYC).", "def2-TZVPD single points in PySCF, in three functionals in SMD water, 3 runs (37 atoms): 510 to 528 s each on 8 vCPUs (AMD EPYC)."]}